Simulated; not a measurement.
{"formula": "C20H15NO", "space_group": "P-1", "property": "electric field gradients and quadrupole couplings", "method": {"name": "r²SCAN+rVV10", "program": "dft", "known_error": "In our tests on 74 crystals, 83 quadrupole couplings of various elements lay typically 10% from the measured ones, and within 25% four times in five, though small ones can be far off."}, "notes": ["The gradients are for atoms at rest. Vzz is the tensor's principal value of largest size. A coupling is the size of eQVzz/h, for the isotope's tabulated quadrupole moment Q (Stone, IAEA, INDC(NDS)-0833, 2021). A site's number counts its element's sites in the structure's order.", "Our tests had no ²H, and no ¹⁴N in a molecule. Where water or a CH₃, NH₃ or NH₄ group turns, a measured coupling is an average, and can be far smaller.", "The remaining notes are on the crystal's structure and ground state.", "In a crystal of molecules, the gap in r²SCAN+rVV10 was typically 35 to 45% narrower than by G₀W₀ in our tests."], "values": {"sites": {"C1": {"Vzz_1e21_V_per_m2": 2.56, "asymmetry": 0.25}, "C2": {"Vzz_1e21_V_per_m2": 2.88, "asymmetry": 0.22}, "C3": {"Vzz_1e21_V_per_m2": 1.42, "asymmetry": 0.52}, "C4": {"Vzz_1e21_V_per_m2": 2.38, "asymmetry": 0.14}, "C5": {"Vzz_1e21_V_per_m2": 2.74, "asymmetry": 0.2}, "C6": {"Vzz_1e21_V_per_m2": -2.84, "asymmetry": 0.37}, "C7": {"Vzz_1e21_V_per_m2": 2.29, "asymmetry": 0.56}, "C8": {"Vzz_1e21_V_per_m2": -0.89, "asymmetry": 0.68}, "C9": {"Vzz_1e21_V_per_m2": 1.49, "asymmetry": 0.4}, "C10": {"Vzz_1e21_V_per_m2": 4.31, "asymmetry": 0.25}, "C11": {"Vzz_1e21_V_per_m2": 2.71, "asymmetry": 0.17}, "C12": {"Vzz_1e21_V_per_m2": -3.13, "asymmetry": 0.02}, "C13": {"Vzz_1e21_V_per_m2": 3.06, "asymmetry": 0.15}, "C14": {"Vzz_1e21_V_per_m2": -3.14, "asymmetry": 0.01}, "C15": {"Vzz_1e21_V_per_m2": 3.08, "asymmetry": 0.55}, "C16": {"Vzz_1e21_V_per_m2": 3.05, "asymmetry": 0.32}, "C17": {"Vzz_1e21_V_per_m2": 2.82, "asymmetry": 0.17}, "C18": {"Vzz_1e21_V_per_m2": 2.58, "asymmetry": 0.05}, "C19": {"Vzz_1e21_V_per_m2": 3.3, "asymmetry": 0.19}, "C20": {"Vzz_1e21_V_per_m2": 0.58, "asymmetry": 0.5}, "H1": {"Vzz_1e21_V_per_m2": 2.88, "asymmetry": 0.06, "isotope": "2H", "quadrupole_coupling_size_MHz": 0.199, "highest_NQR_line_MHz": 0.152}, "H2": {"Vzz_1e21_V_per_m2": 2.95, "asymmetry": 0.06, "isotope": "2H", "quadrupole_coupling_size_MHz": 0.204, "highest_NQR_line_MHz": 0.156}, "H3": {"Vzz_1e21_V_per_m2": 2.74, "asymmetry": 0.16, "isotope": "2H", "quadrupole_coupling_size_MHz": 0.19, "highest_NQR_line_MHz": 0.15}, "H4": {"Vzz_1e21_V_per_m2": 3.02, "asymmetry": 0.08, "isotope": "2H", "quadrupole_coupling_size_MHz": 0.209, "highest_NQR_line_MHz": 0.161}, "H5": {"Vzz_1e21_V_per_m2": 2.43, "asymmetry": 0.07, "isotope": "2H", "quadrupole_coupling_size_MHz": 0.168, "highest_NQR_line_MHz": 0.129}, "H6": {"Vzz_1e21_V_per_m2": 2.87, "asymmetry": 0.08, "isotope": "2H", "quadrupole_coupling_size_MHz": 0.199, "highest_NQR_line_MHz": 0.153}, "H7": {"Vzz_1e21_V_per_m2": 2.83, "asymmetry": 0.12, "isotope": "2H", "quadrupole_coupling_size_MHz": 0.196, "highest_NQR_line_MHz": 0.153}, "H8": {"Vzz_1e21_V_per_m2": 2.74, "asymmetry": 0.06, "isotope": "2H", "quadrupole_coupling_size_MHz": 0.189, "highest_NQR_line_MHz": 0.145}, "H9": {"Vzz_1e21_V_per_m2": 2.7, "asymmetry": 0.09, "isotope": "2H", "quadrupole_coupling_size_MHz": 0.187, "highest_NQR_line_MHz": 0.144}, "H10": {"Vzz_1e21_V_per_m2": 2.76, "asymmetry": 0.04, "isotope": "2H", "quadrupole_coupling_size_MHz": 0.191, "highest_NQR_line_MHz": 0.145}, "H11": {"Vzz_1e21_V_per_m2": 2.76, "asymmetry": 0.02, "isotope": "2H", "quadrupole_coupling_size_MHz": 0.191, "highest_NQR_line_MHz": 0.144}, "H12": {"Vzz_1e21_V_per_m2": 2.93, "asymmetry": 0.07, "isotope": "2H", "quadrupole_coupling_size_MHz": 0.202, "highest_NQR_line_MHz": 0.155}, "H13": {"Vzz_1e21_V_per_m2": 2.83, "asymmetry": 0.07, "isotope": "2H", "quadrupole_coupling_size_MHz": 0.196, "highest_NQR_line_MHz": 0.15}, "H14": {"Vzz_1e21_V_per_m2": 2.9, "asymmetry": 0.05, "isotope": "2H", "quadrupole_coupling_size_MHz": 0.2, "highest_NQR_line_MHz": 0.153}, "H15": {"Vzz_1e21_V_per_m2": 2.79, "asymmetry": 0.03, "isotope": "2H", "quadrupole_coupling_size_MHz": 0.193, "highest_NQR_line_MHz": 0.146}, "O": {"Vzz_1e21_V_per_m2": -16.5, "asymmetry": 0.04, "isotope": "17O", "quadrupole_coupling_size_MHz": 10.2, "highest_NQR_line_MHz": 3.06}, "N": {"Vzz_1e21_V_per_m2": -2.89, "asymmetry": 0.17, "Vzz_axis": "at 89° to its shortest bond (to C)", "isotope": "14N", "quadrupole_coupling_size_MHz": 1.43, "highest_NQR_line_MHz": 1.13}}}, "structure": {"cell": {"a": 7.019, "b": 8.848, "c": 11.745, "alpha": 88.68, "beta": 81.2, "gamma": 68.47}, "sites": [["C", "2i", 0.0153, 0.1894, 0.1995], ["C", "2i", 0.0232, 0.8019, 0.3168], ["C", "2i", 0.03, 0.0329, 0.6645], ["C", "2i", 0.0428, 0.0286, 0.2324], ["C", "2i", 0.0936, 0.6571, 0.6095], ["C", "2i", 0.099, 0.2118, 0.0905], ["C", "2i", 0.1116, 0.6662, 0.7259], ["C", "2i", 0.1297, 0.7527, 0.2027], ["C", "2i", 0.1456, 0.8966, 0.1494], ["C", "2i", 0.1752, 0.5907, 0.1622], ["C", "2i", 0.2148, 0.5188, 0.5418], ["C", "2i", 0.2376, 0.9235, 0.0397], ["C", "2i", 0.2569, 0.5338, 0.7715], ["C", "2i", 0.2935, 0.1197, 0.9065], ["C", "2i", 0.3598, 0.8011, 0.9559], ["C", "2i", 0.3581, 0.386, 0.5872], ["C", "2i", 0.3787, 0.3968, 0.7027], ["C", "2i", 0.4073, 0.0012, 0.8253], ["C", "2i", 0.444, 0.8377, 0.8511], ["C", "2i", 0.4833, 0.2347, 0.515], ["H", "2i", 0.0177, 0.2414, 0.4275], ["H", "2i", 0.0178, 0.2801, 0.6235], ["H", "2i", 0.0891, 0.3302, 0.0596], ["H", "2i", 0.1162, 0.9624, 0.587], ["H", "2i", 0.1383, 0.5143, 0.2321], ["H", "2i", 0.1992, 0.5135, 0.4517], ["H", "2i", 0.2617, 0.2476, 0.8943], ["H", "2i", 0.2755, 0.5395, 0.8612], ["H", "2i", 0.3842, 0.6771, 0.9787], ["H", "2i", 0.3766, 0.8348, 0.4491], ["H", "2i", 0.394, 0.1563, 0.5124], ["H", "2i", 0.469, 0.0351, 0.7428], ["H", "2i", 0.4951, 0.2976, 0.7387], ["H", "2i", 0.4617, 0.259, 0.2114], ["H", "2i", 0.5293, 0.2627, 0.4264], ["O", "2i", 0.241, 0.5295, 0.0636], ["N", "2i", 0.21, 0.084, 0.0129]], "relaxed_in": "r²SCAN+rVV10", "starting_structure": "a measured one from the Crystallography Open Database"}, "ground_state": {"method": "r²SCAN+rVV10", "program": "dft", "energy_above_hull_meV_per_atom": 191, "magnetic_order": "none"}, "notes_on_the_results": {"notes": ["By Löwdin's projections, N's p orbital along the axis of Vzz holds 1.39 electrons, and the two across it 1.21 each on average. These counts move charge from anions to cations, so they compare only between sites with like neighbours, and to about 0.03 electron. In our tests an imbalance of under 0.2 electron followed the gradient poorly.", "The remaining notes are on the crystal's structure and ground state.", "Its volume ends 7% smaller than in the measured structure from which it began. The calculation leaves out thermal and zero-point expansion."]}, "run_times": {"this_property": ["r²SCAN+rVV10 single point with electric field gradients (74 atoms, 72 k-points): 50 s on 16 vCPUs (Intel Xeon).", "r²SCAN+rVV10 single point (74 atoms, 72 k-points): 36 s on 16 vCPUs (AMD EPYC).", "Together these used 23 vCPU-minutes."]}}